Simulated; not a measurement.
{"series": "the step the O vacancy + H₂ → 2 H on its cations, at the O vacancy of amorphous Al₂SiO₅ in a stack of Al₂SiO₅ on GaN(0001), by its depth at interface 1, the Ga face, (0001), of GaN under Al₂SiO₅", "what_changes": "its depth, and with it the local bonds and strain, which differ from site to site", "about": "These values are gathered from the members' own records, and the series may have further members that aren't given here. A pair of members is compared in the methods that have both. The methods disagree on it if two put it in opposite orders, each by more than any stated margin, and it's otherwise too close to tell if one is within that margin. Signs are counted likewise. A percentage is null where the mean size is within the margin. Agreement between methods doesn't show that they're right.", "quantities": [{"quantity": "the barrier from the start, in eV", "methods_and_checks": ["Plane-wave PAW DFT, with waves that fade out about a cutoff of 510 eV and end at 561, the one k-point (¼, ¼, ¼) and 0.01 eV of Gaussian smearing. A learned potential proposed each route, and r²SCAN and HSE06 each relaxed its ends and its elastic band, unless a member's note says otherwise. The other hybrids are single points on HSE06's path, and the other functionals on r²SCAN's. Each member has its own lowest route, so the partner atoms can differ, as well as what the series changes. A route has a start and an end. Each is this route's own local minimum, with the reactants or the products side by side, and their lowest form can lie well under it. A site alone was relaxed once from the clean stack's structure, with no search for lower forms. Against 10 measured activation energies of H₂'s reaction with dangling bonds and of the H's loss, with zero-point terms, HSE06 was 0.35 eV off on average (16% of their size). That missed our marks, but beat predicting no change between like cases. The others' mean misses were: HISS 0.36 eV (17%), r²SCAN 0.39 eV (18%). At the Si and Ge of a channel, its barriers counted from H₂ in the gas were on average 0.33 eV too low (21%), and its energies to free an H atom 0.48 eV too high (18%). Some of the measured barriers count from H₂ dissolved in the oxide, which could move that first error by 0.1 eV (6%) either way. Those are all in Si, SiGe, SiC or SiO₂, and no other material's, passivant's or step's energy was checked."], "members": [{"member": "at a depth of 0.8 Å (O160, which was bonded to two Al and one Ga)", "note": "In r²SCAN another route's start, with the reactants placed otherwise, lies 0.07 eV under this one's, so the barrier from there is that much higher.", "HSE06": 0.39, "HISS": 0.39, "r²SCAN": 0.37, "r²SCAN+rVV10": 0.38, "RPBE": 0.53}, {"member": "at a depth of 3.0 Å (O201, which was bonded to one Al and one Si)", "note": "In HSE06 and r²SCAN an atom over 5 Å away moves by over 0.4 Å between the ends, so the energies may include a change in the stack itself.", "HSE06": 0.79, "HISS": 0.82, "r²SCAN": 0.81, "r²SCAN+rVV10": 0.84, "RPBE": 0.93}, {"member": "at a depth of 5.0 Å (O248, which was bonded to two Al and one Si)", "note": "In HSE06 and r²SCAN an atom over 5 Å away moves by over 0.4 Å between the ends, so the energies may include a change in the stack itself.", "HSE06": 1.8, "HISS": 1.94, "r²SCAN": 1.72, "r²SCAN+rVV10": 1.71, "RPBE": 1.7}], "agreement": {"margin": 0.05, "all methods": {"on_each_member's_sign": {"agree": 3, "disagree": 0}, "on_each_pair's_order": {"agree": 3, "disagree": 0}}, "HISS against HSE06": {"on_each_member's_sign": {"agree": 3, "disagree": 0}, "on_each_pair's_order": {"agree": 3, "disagree": 0}, "mean_difference": 0.0567, "mean_absolute_difference_as_percent_of_the_mean_size": 5.7, "mean_absolute_difference_in_changes_between_members_as_percent_of_their_mean_size": 9.9}, "r²SCAN against HSE06": {"on_each_member's_sign": {"agree": 3, "disagree": 0}, "on_each_pair's_order": {"agree": 3, "disagree": 0}, "mean_difference": -0.0267, "mean_absolute_difference_as_percent_of_the_mean_size": 4.0, "mean_absolute_difference_in_changes_between_members_as_percent_of_their_mean_size": 7.1}, "r²SCAN+rVV10 against HSE06": {"on_each_member's_sign": {"agree": 3, "disagree": 0}, "on_each_pair's_order": {"agree": 3, "disagree": 0}, "mean_difference": -0.0167, "mean_absolute_difference_as_percent_of_the_mean_size": 5.0, "mean_absolute_difference_in_changes_between_members_as_percent_of_their_mean_size": 9.9}, "RPBE against HSE06": {"on_each_member's_sign": {"agree": 3, "disagree": 0}, "on_each_pair's_order": {"agree": 3, "disagree": 0}, "mean_difference": 0.06, "mean_absolute_difference_as_percent_of_the_mean_size": 12.8, "mean_absolute_difference_in_changes_between_members_as_percent_of_their_mean_size": 17.0}}}, {"quantity": "the reverse barrier, in eV", "methods_and_checks": ["Plane-wave PAW DFT, with waves that fade out about a cutoff of 510 eV and end at 561, the one k-point (¼, ¼, ¼) and 0.01 eV of Gaussian smearing. A learned potential proposed each route, and r²SCAN and HSE06 each relaxed its ends and its elastic band, unless a member's note says otherwise. The other hybrids are single points on HSE06's path, and the other functionals on r²SCAN's. Each member has its own lowest route, so the partner atoms can differ, as well as what the series changes. A route has a start and an end. Each is this route's own local minimum, with the reactants or the products side by side, and their lowest form can lie well under it. A site alone was relaxed once from the clean stack's structure, with no search for lower forms. Against 10 measured activation energies of H₂'s reaction with dangling bonds and of the H's loss, with zero-point terms, HSE06 was 0.35 eV off on average (16% of their size). That missed our marks, but beat predicting no change between like cases. The others' mean misses were: HISS 0.36 eV (17%), r²SCAN 0.39 eV (18%). At the Si and Ge of a channel, its barriers counted from H₂ in the gas were on average 0.33 eV too low (21%), and its energies to free an H atom 0.48 eV too high (18%). Some of the measured barriers count from H₂ dissolved in the oxide, which could move that first error by 0.1 eV (6%) either way. Those are all in Si, SiGe, SiC or SiO₂, and no other material's, passivant's or step's energy was checked."], "members": [{"member": "at a depth of 0.8 Å (O160, which was bonded to two Al and one Ga)", "note": "In r²SCAN another route's start, with the reactants placed otherwise, lies 0.07 eV under this one's, so the barrier from there is that much higher.", "HSE06": 1.23, "HISS": 1.3, "r²SCAN": 1.18, "r²SCAN+rVV10": 1.16, "RPBE": 1.22}, {"member": "at a depth of 3.0 Å (O201, which was bonded to one Al and one Si)", "note": "In HSE06 and r²SCAN an atom over 5 Å away moves by over 0.4 Å between the ends, so the energies may include a change in the stack itself.", "HSE06": 1.34, "HISS": 1.49, "r²SCAN": 1.35, "r²SCAN+rVV10": 1.34, "RPBE": 1.3}, {"member": "at a depth of 5.0 Å (O248, which was bonded to two Al and one Si)", "note": "In HSE06 and r²SCAN an atom over 5 Å away moves by over 0.4 Å between the ends, so the energies may include a change in the stack itself.", "HSE06": 2.41, "HISS": 2.67, "r²SCAN": 2.37, "r²SCAN+rVV10": 2.34, "RPBE": 2.19}], "agreement": {"margin": 0.05, "all methods": {"on_each_member's_sign": {"agree": 3, "disagree": 0}, "on_each_pair's_order": {"agree": 3, "disagree": 0}}, "HISS against HSE06": {"on_each_member's_sign": {"agree": 3, "disagree": 0}, "on_each_pair's_order": {"agree": 3, "disagree": 0}, "mean_difference": 0.16, "mean_absolute_difference_as_percent_of_the_mean_size": 9.6, "mean_absolute_difference_in_changes_between_members_as_percent_of_their_mean_size": 16.1}, "r²SCAN against HSE06": {"on_each_member's_sign": {"agree": 3, "disagree": 0}, "on_each_pair's_order": {"agree": 3, "disagree": 0}, "mean_difference": -0.0267, "mean_absolute_difference_as_percent_of_the_mean_size": 2.0, "mean_absolute_difference_in_changes_between_members_as_percent_of_their_mean_size": 5.1}, "r²SCAN+rVV10 against HSE06": {"on_each_member's_sign": {"agree": 3, "disagree": 0}, "on_each_pair's_order": {"agree": 3, "disagree": 0}, "mean_difference": -0.0467, "mean_absolute_difference_as_percent_of_the_mean_size": 2.8, "mean_absolute_difference_in_changes_between_members_as_percent_of_their_mean_size": 5.9}, "RPBE against HSE06": {"on_each_member's_sign": {"agree": 3, "disagree": 0}, "on_each_pair's_order": {"agree": 3, "disagree": 0}, "mean_difference": -0.09, "mean_absolute_difference_as_percent_of_the_mean_size": 5.4, "mean_absolute_difference_in_changes_between_members_as_percent_of_their_mean_size": 17.8}}}, {"quantity": "the reaction energy, in eV", "methods_and_checks": ["Plane-wave PAW DFT, with waves that fade out about a cutoff of 510 eV and end at 561, the one k-point (¼, ¼, ¼) and 0.01 eV of Gaussian smearing. A learned potential proposed each route, and r²SCAN and HSE06 each relaxed its ends and its elastic band, unless a member's note says otherwise. The other hybrids are single points on HSE06's path, and the other functionals on r²SCAN's. Each member has its own lowest route, so the partner atoms can differ, as well as what the series changes. A route has a start and an end. Each is this route's own local minimum, with the reactants or the products side by side, and their lowest form can lie well under it. A site alone was relaxed once from the clean stack's structure, with no search for lower forms. Against 10 measured activation energies of H₂'s reaction with dangling bonds and of the H's loss, with zero-point terms, HSE06 was 0.35 eV off on average (16% of their size). That missed our marks, but beat predicting no change between like cases. The others' mean misses were: HISS 0.36 eV (17%), r²SCAN 0.39 eV (18%). At the Si and Ge of a channel, its barriers counted from H₂ in the gas were on average 0.33 eV too low (21%), and its energies to free an H atom 0.48 eV too high (18%). Some of the measured barriers count from H₂ dissolved in the oxide, which could move that first error by 0.1 eV (6%) either way. Those are all in Si, SiGe, SiC or SiO₂, and no other material's, passivant's or step's energy was checked."], "members": [{"member": "at a depth of 0.8 Å (O160, which was bonded to two Al and one Ga)", "note": "In r²SCAN another route's start, with the reactants placed otherwise, lies 0.07 eV under this one's, so the barrier from there is that much higher.", "HSE06": -0.83, "HISS": -0.9, "r²SCAN": -0.81, "r²SCAN+rVV10": -0.79, "RPBE": -0.69}, {"member": "at a depth of 3.0 Å (O201, which was bonded to one Al and one Si)", "note": "In HSE06 and r²SCAN an atom over 5 Å away moves by over 0.4 Å between the ends, so the energies may include a change in the stack itself.", "HSE06": -0.55, "HISS": -0.67, "r²SCAN": -0.55, "r²SCAN+rVV10": -0.51, "RPBE": -0.37}, {"member": "at a depth of 5.0 Å (O248, which was bonded to two Al and one Si)", "note": "In HSE06 and r²SCAN an atom over 5 Å away moves by over 0.4 Å between the ends, so the energies may include a change in the stack itself.", "HSE06": -0.61, "HISS": -0.73, "r²SCAN": -0.65, "r²SCAN+rVV10": -0.64, "RPBE": -0.49}], "agreement": {"margin": 0.05, "all methods": {"on_each_member's_sign": {"agree": 3, "disagree": 0}, "on_each_pair's_order": {"agree": 3, "disagree": 0}}, "HISS against HSE06": {"on_each_member's_sign": {"agree": 3, "disagree": 0}, "on_each_pair's_order": {"agree": 3, "disagree": 0}, "mean_difference": -0.103, "mean_absolute_difference_as_percent_of_the_mean_size": 15.6, "mean_absolute_difference_in_changes_between_members_as_percent_of_their_mean_size": 17.9}, "r²SCAN against HSE06": {"on_each_member's_sign": {"agree": 3, "disagree": 0}, "on_each_pair's_order": {"agree": 3, "disagree": 0}, "mean_difference": -0.00667, "mean_absolute_difference_as_percent_of_the_mean_size": 3.0, "mean_absolute_difference_in_changes_between_members_as_percent_of_their_mean_size": 21.4}, "r²SCAN+rVV10 against HSE06": {"on_each_member's_sign": {"agree": 3, "disagree": 0}, "on_each_pair's_order": {"agree": 3, "disagree": 0}, "mean_difference": 0.0167, "mean_absolute_difference_as_percent_of_the_mean_size": 5.5, "mean_absolute_difference_in_changes_between_members_as_percent_of_their_mean_size": 25.0}, "RPBE against HSE06": {"on_each_member's_sign": {"agree": 3, "disagree": 0}, "on_each_pair's_order": {"agree": 3, "disagree": 0}, "mean_difference": 0.147, "mean_absolute_difference_as_percent_of_the_mean_size": 22.1, "mean_absolute_difference_in_changes_between_members_as_percent_of_their_mean_size": 21.4}}}, {"quantity": "the top's height over the separated reactants, with the site neutral, any molecule in the gas and any carrier at the band edge of GaN, in eV", "methods_and_checks": ["Plane-wave PAW DFT, with waves that fade out about a cutoff of 510 eV and end at 561, the one k-point (¼, ¼, ¼) and 0.01 eV of Gaussian smearing. A learned potential proposed each route, and r²SCAN and HSE06 each relaxed its ends and its elastic band, unless a member's note says otherwise. The other hybrids are single points on HSE06's path, and the other functionals on r²SCAN's. Each member has its own lowest route, so the partner atoms can differ, as well as what the series changes. A route has a start and an end. Each is this route's own local minimum, with the reactants or the products side by side, and their lowest form can lie well under it. A site alone was relaxed once from the clean stack's structure, with no search for lower forms. Against 10 measured activation energies of H₂'s reaction with dangling bonds and of the H's loss, with zero-point terms, HSE06 was 0.35 eV off on average (16% of their size). That missed our marks, but beat predicting no change between like cases. The others' mean misses were: HISS 0.36 eV (17%), r²SCAN 0.39 eV (18%). At the Si and Ge of a channel, its barriers counted from H₂ in the gas were on average 0.33 eV too low (21%), and its energies to free an H atom 0.48 eV too high (18%). Some of the measured barriers count from H₂ dissolved in the oxide, which could move that first error by 0.1 eV (6%) either way. Those are all in Si, SiGe, SiC or SiO₂, and no other material's, passivant's or step's energy was checked."], "members": [{"member": "at a depth of 0.8 Å (O160, which was bonded to two Al and one Ga)", "note": "In r²SCAN another route's start, with the reactants placed otherwise, lies 0.07 eV under this one's, so the barrier from there is that much higher.", "HSE06": 1.41, "HISS": 1.44, "r²SCAN": 1.31, "r²SCAN+rVV10": 1.2, "RPBE": 1.77}, {"member": "at a depth of 3.0 Å (O201, which was bonded to one Al and one Si)", "note": "In HSE06 and r²SCAN an atom over 5 Å away moves by over 0.4 Å between the ends, so the energies may include a change in the stack itself.", "HSE06": 1.28, "HISS": 1.22, "r²SCAN": 1.22, "r²SCAN+rVV10": 1.14, "RPBE": 1.84}, {"member": "at a depth of 5.0 Å (O248, which was bonded to two Al and one Si)", "note": "In HSE06 and r²SCAN an atom over 5 Å away moves by over 0.4 Å between the ends, so the energies may include a change in the stack itself.", "HSE06": 1.94, "HISS": 2.02, "r²SCAN": 1.78, "r²SCAN+rVV10": 1.65, "RPBE": 2.11}], "agreement": {"margin": 0.05, "all methods": {"on_each_member's_sign": {"agree": 3, "disagree": 0}, "on_each_pair's_order": {"agree": 2, "disagree": 1}}, "HISS against HSE06": {"on_each_member's_sign": {"agree": 3, "disagree": 0}, "on_each_pair's_order": {"agree": 3, "disagree": 0}, "mean_difference": 0.0167, "mean_absolute_difference_as_percent_of_the_mean_size": 3.7, "mean_absolute_difference_in_changes_between_members_as_percent_of_their_mean_size": 21.2}, "r²SCAN against HSE06": {"on_each_member's_sign": {"agree": 3, "disagree": 0}, "on_each_pair's_order": {"agree": 3, "disagree": 0}, "mean_difference": -0.107, "mean_absolute_difference_as_percent_of_the_mean_size": 6.9, "mean_absolute_difference_in_changes_between_members_as_percent_of_their_mean_size": 15.2}, "r²SCAN+rVV10 against HSE06": {"on_each_member's_sign": {"agree": 3, "disagree": 0}, "on_each_pair's_order": {"agree": 3, "disagree": 0}, "mean_difference": -0.213, "mean_absolute_difference_as_percent_of_the_mean_size": 13.8, "mean_absolute_difference_in_changes_between_members_as_percent_of_their_mean_size": 22.7}, "RPBE against HSE06": {"on_each_member's_sign": {"agree": 3, "disagree": 0}, "on_each_pair's_order": {"agree": 2, "disagree": 1}, "mean_difference": 0.363, "mean_absolute_difference_as_percent_of_the_mean_size": 23.5, "mean_absolute_difference_in_changes_between_members_as_percent_of_their_mean_size": 59.1}}}]}